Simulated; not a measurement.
{"formula": "CdGa4As4S", "space_group": "R3m", "property": "surface energy and band edges", "of": {"face": "(1 0 -1 1)", "terminations": ["half a plane of Ga, with S at 0.54 Å beneath it as cut", "half a plane of Ga, with As at 0.17 Å and Cd at 0.69 Å beneath it as cut"]}, "method": {"name": "r²SCAN on a slab", "program": "dft"}, "notes": ["The cut leaves half of one plane on each side, and a face that ends in a whole plane can have very different values.", "The cut breaks 7.5 Ga–As (2.45 to 2.47 Å) and 3.0 Cd–S (2.56 Å) bonds per nm², for the two new faces together.", "The slab's two sides differ, so its energy and stress are their means, and any pair of numbers is in the order of the terminations.", "The slab is bare and stoichiometric. A learned potential (PET-OMat) chose its cut."], "caution": "Some of these results are doubtful; see the notes after them.", "structure": {"cell": {"a": 4.02, "c": 49.762}, "sites": [["Cd", "3a", 0, 0, 0], ["Ga", "3a", 0, 0, 0.1997], ["Ga", "3a", 0, 0, 0.4016], ["Ga", "3a", 0, 0, 0.5984], ["Ga", "3a", 0, 0, 0.8006], ["As", "3a", 0, 0, 0.0521], ["As", "3a", 0, 0, 0.2492], ["As", "3a", 0, 0, 0.4512], ["As", "3a", 0, 0, 0.8502], ["S", "3a", 0, 0, 0.6447]], "relaxed_in": "r²SCAN", "starting_structure": "a calculated one from the Materials Project", "slab": {"atoms": 100, "thickness_A": 17.4, "surface_cell": {"a": 8.04, "b": 16.75, "gamma": 96.9}}}, "values": {"mean_surface_energy_J_per_m2": null, "ionisation_energy_eV": null, "electron_affinity_eV": null}, "ground_state": {"method": "r²SCAN", "program": "dft", "energy_above_hull_meV_per_atom": 7, "magnetic_order": "none"}, "notes_on_the_results": {"notes": ["As cut, the slab has an electric field inside, from a polar cut or from charge that passes between its sides, and it wasn't relaxed. Another termination of this face needn't have one. Such a field tilts a slab's levels, and makes its energy depend on its thickness. So its figures are unreliable, and none is given as a value.", "The remaining notes are on the crystal's structure and ground state.", "At its size, the gap in r²SCAN is typically 20 to 40% too narrow, by our tests, and can be under half the real one."], "on_the_method": {"known_error": "None applies, since it gives no value."}}, "run_times": {"this_property": ["The learned potential PET-OMat, first guess at the structure, which DFT may not use (10 atoms): 10 s on 4 vCPUs (AMD EPYC).", "The learned potential PET-OMat, screening and relaxations of candidate slabs, 4 runs (at most 128 atoms): from 35 s (1 face) to 8.2 min (14 faces) on 16 vCPUs, summing to 11 min.", "r²SCAN relaxation in a fixed cell, 4 runs (cell with vacuum): from 85 s (60 atoms, 6 k-points, 5 steps) to 5.8 min (90 atoms, 6 k-points, 5 steps) on 16 vCPUs (AMD EPYC), summing to 14 min.", "r²SCAN single point, 17 runs: from 26 s (20 atoms, 80 k-points) to 9.1 min (100 atoms, 28 k-points, cell with vacuum) on 16 vCPUs (AMD EPYC), summing to 46 min.", "r²SCAN single point, 2 runs (10 atoms): 39 s (119 k-points) and 56 s (170 k-points) on 4 vCPUs (AMD EPYC).", "r²SCAN single point with band energies, 2 runs (90 atoms, cell with vacuum): 5.0 min (7 k-points, bands at 15 k-points) and 6.3 min (10 k-points, bands at 17 k-points) on 16 vCPUs (AMD EPYC).", "r²SCAN single point with band energies (10 atoms, 100 k-points, bands at 1 k-point): 14 s on 4 vCPUs (AMD EPYC).", "HSE06 single point (10 atoms, 100 k-points): 33 s on 16 vCPUs (AMD EPYC).", "HSE06 single point (60 atoms, 3 k-points, cell with vacuum): 74 min on 16 vCPUs (AMD EPYC).", "HSE06 single point (60 atoms, 4 k-points, cell with vacuum): 39 min on 32 vCPUs (AMD EPYC).", "Together these used 63 vCPU-hours.", "These runs were for 5 cuts of its faces together."]}}